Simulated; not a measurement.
{"title": "HCl splitting its H–Cl bond, from starts over InCl₂ and O, on bare bixbyite In₂O₃(111) (after 2 HCl)", "sort": "a cation's further halogenation", "process": "chemical etching, by neutral molecules or atoms in a vacuum, with no ions, light or solvent", "equation": "*InCl₂ + HCl(g) → *InCl₂–Cl + H (on 1 O)", "notation": "A star marks an atom that is bound to the rest of the solid, a dot a dangling bond, and (g) one molecule or atom in the gas. A cation is written with every halogen that touches it, shared ones included, and without its other anions, so that isn't its valence.", "surface": "bare bixbyite In₂O₃(111). The surface had already been through *In + *O + HCl(g) → *In–Cl + *O–H. Then came *InCl + *O + HCl(g) → *InCl–Cl + *O–H. Each earlier step gave the lowest such product that a search found, whatever its barrier. A freer search of one of those steps ended with another bond broken, and the search for this step didn't start from that form, whatever its energy.", "molecules": ["HCl, hydrogen chloride"], "series": [{"series": "A molecule parts over two of the surface's atoms (the etchant: HCl; the proton's relay: none; the earlier steps: 2 × HCl on one cation; the atoms to which its halves are drawn: a cation and O)", "what_changes": "the surface and its site", "here": "bare bixbyite In₂O₃(111); In and O"}, {"series": "A molecule parts over two of the surface's atoms (the etchant: HCl; the proton's relay: none; the surface: bare bixbyite In₂O₃(111); the atoms to which its halves are drawn: In and O; the earlier steps' gas: HCl)", "what_changes": "the number of earlier steps on that atom", "here": "2"}, {"series": "A molecule parts over two of the surface's atoms (the etchant: HX; the proton's relay: none; the surface: bare bixbyite In₂O₃(111); the earlier steps: 2 × HX on one In; the atoms to which its halves are drawn: In and O)", "what_changes": "the halogen X", "here": "Cl"}], "method": {"slab": "The slab was cut from the bulk crystal, with 3 trilayers, of which the lowest is held. Its back is bare and relaxed. For this record DFT relaxed all but the 40 held atoms of the slab's 124 (In₄₈H₂O₇₂Cl₂), in a periodic cell of 14.32 by 14.32 Å at 120° (1.78 nm²) that is 25 Å high. The cell's sides and the held atoms' places were set beforehand, with our DFT code, another plane-wave PAW code.", "dft": "Plane-wave PAW DFT in VASP 6.6.1, with a cutoff of 500 eV, the Γ point alone, Gaussian smearing of 0.01 eV and a dipole correction. Each gas is one molecule in a box, at the same cutoff. The PAW datasets are VASP's Cl_h, H_GW, In_d and O_GW_new, whose projectors are applied in real space on slabs. Structures were converged on r²SCAN+rVV10's own forces, to 0.03 eV/Å unless a doubt says otherwise, by our optimiser, in which a learned potential only chooses the next point. Each energy is then a single point from a fresh start, with its total moment held at a whole number. Where a closed shell on a slab had orbitals that polarise easily, or a narrow gap, a start with opposed moments was tried too, and a triplet if that won, if the gap was narrow or, in r²SCAN+rVV10, if one atom had filled and empty levels close together. A molecule with a small gap was tried at other total moments. Other methods began from r²SCAN+rVV10's moments, and on a slab kept an open shell's total. The lowest state is given, and that search can miss a lower one. The values in HSE06-D3(BJ), rev-vdW-DF2 and RPBE are such single points on r²SCAN+rVV10's structures, and not those methods' own minima or saddles. RPBE has no dispersion term, so can put a state that dispersion binds, as it does a large adsorbed molecule, far too high. Short launches in RPBE start each run, seed its spins, and print the charges of r²SCAN+rVV10's orbitals, which they then hold still. Their energies and forces, of which VASP can warn, aren't used. HSE06's exact exchange is on VASP's coarser grid (PRECFOCK = Fast), which by an estimate puts about 1% of such cases off by 0.02 to 0.05 eV, or over 10% of a small value.", "search": "Paths were searched with the potential PET-MAD (PET-MAD-S 1.6, learned from r²SCAN without spin), with D3(BJ) added. From 3 choices of reacting atoms it relaxed 128 poses with the bonds half made, tried to climb from 17 of them to saddles, and drove the bonds from 26 other starts, and found 3 paths, repeats included. 4 of the lowest paths were then tried in DFT. The record gives one that runs downhill from the gas if there is one, and otherwise the lowest, preferring those without side reactions. Each saddle has a negative curvature in DFT, and was followed down on both sides. A lower path, or another reaction altogether, may exist. Any barrier between the gas and the path's start wasn't searched for in DFT. Beside those counts, a second search from 33 new starts, with another learned potential, offered DFT two further paths.", "zero_point_terms": "They are harmonic, from the vibrations of 12 atoms at and around the reacting bonds, with all the others held. DFT's are from central differences of 0.03 Å, which soften the turning of an X–H, so that a free H₂'s or HF's reads up to about 200i cm⁻¹. "}, "known_errors": ["This sort of step hasn't been checked against measurements. Where 17 saddles from the same search were set against experiments, mostly for small molecules on silicon and metals, r²SCAN+rVV10's energy from the gas was off by 0.38 eV on average (70% of their mean size), and too low in 16. These checks, and any counts of repeated searches, are from calculations in our DFT code, another code. The quickest 26 of 28 steps that were searched afresh in both codes had the same sort of outcome, though in one a search found only a part of the path. Their r²SCAN+rVV10 barriers and other energies differed by a mean 0.018 eV (under 2%), and by at most 0.05 eV but for two reaction energies (0.13 and 0.28 eV), whose searches probably found different products. The other 2 weren't compared.", "In a random 44 steps with a whole barrier, a harder search from another seed moved that by a mean 0.04 eV (3%), and lowered no highest saddle by over 0.05 eV, but in two it found only a barrier 0.3 or 0.5 eV (5 or 48%) higher. Of eight with a partial or stray path, it lowered one by 1.05 eV (75% of those barriers' mean). Of 11 with no barrier, it gave a saddle in one. ", "Energies are electronic ones, extrapolated to no smearing, with no zero-point, thermal or entropy terms and no spin–orbit coupling. They hold for this slab and coverage, and the slab's size wasn't varied for this case.", "A surface that earlier steps prepared may not be in its lowest form. "], "doubts": ["Some of these results are doubtful; see the notes after them."], "reacting_bonds": {"mechanism_searched": "The molecule's Cl goes to In. Its H is drawn towards O, but may end elsewhere.", "site_and_mechanism": "over two bonded atoms", "bonds_to_form": ["In103–Cl125"], "bonds_to_break": ["Cl125–H126"], "pairs_that_the_search_drew_together": ["O115–H126"], "bonds_free_to_break_or_stay": ["In103–O115"]}, "outcome": "One saddle was found on the path. The reacting atom loses a halogen on the way, so the path doesn't end in the named product.", "values": [{"quantity": "barrier, on a path to another product", "definition": "The energy of the saddle less that of the path's start.", "eV": {"r²SCAN+rVV10": 0.19, "HSE06-D3(BJ)": 0.18, "rev-vdW-DF2": 0.17, "RPBE": 0.17}, "agreement": "The slab's 3 methods with dispersion span 0.02 eV, or 11% of r²SCAN+rVV10's value.", "zero_point_term_to_add_eV": {"r²SCAN+rVV10": 0.0}}, {"quantity": "saddle's energy from the gas, on a path to another product", "definition": "The energy of the saddle less that of the reactants apart. It's negative where the saddle lies below the gas's level.", "eV": {"r²SCAN+rVV10": -0.41, "HSE06-D3(BJ)": -0.42, "rev-vdW-DF2": -0.36, "RPBE": 0.01}, "agreement": "The slab's 3 methods with dispersion agree on the sign, and span 0.06 eV, or 15% of r²SCAN+rVV10's value.", "zero_point_term_to_add_eV": {"r²SCAN+rVV10": 0.04}}, {"quantity": "reverse barrier, with further reactions", "definition": "The energy of the saddle less that of the path's end. It isn't that of the equation as written, since other bonds have changed too (in the path's end, In103–Cl123 parted).", "eV": {"r²SCAN+rVV10": 0.81, "HSE06-D3(BJ)": 0.87, "rev-vdW-DF2": 0.66, "RPBE": 0.56}, "agreement": "The slab's 3 methods with dispersion span 0.21 eV, or 26% of r²SCAN+rVV10's value.", "zero_point_term_to_add_eV": {"r²SCAN+rVV10": -0.12}}, {"quantity": "adsorption energy", "definition": "The energy of the path's start less that of the reactants apart. It's negative where the gas binds, before it reacts. Only places near the reacting sites were searched.", "eV": {"r²SCAN+rVV10": -0.6, "HSE06-D3(BJ)": -0.6, "rev-vdW-DF2": -0.53, "RPBE": -0.17}, "agreement": "The slab's 3 methods with dispersion agree on the sign, and span 0.07 eV, or 12% of r²SCAN+rVV10's value. RPBE, without dispersion, has the same sign as r²SCAN+rVV10.", "zero_point_term_to_add_eV": {"r²SCAN+rVV10": 0.04}}, {"quantity": "reaction energy, with further reactions", "definition": "The energy of the path's end less that of the reactants apart. It's negative where the step releases energy. The product is the minimum in which this path ends, and may not be the lowest. It isn't that of the equation as written, since other bonds have changed too (in the path's end, In103–Cl123 parted).", "eV": {"r²SCAN+rVV10": -1.22, "HSE06-D3(BJ)": -1.29, "rev-vdW-DF2": -1.02, "RPBE": -0.55}, "agreement": "The slab's 3 methods with dispersion agree on the sign, and span 0.27 eV, or 22% of r²SCAN+rVV10's value. RPBE, without dispersion, has the same sign as r²SCAN+rVV10.", "zero_point_term_to_add_eV": {"r²SCAN+rVV10": 0.16}}], "notes": ["The search met a form of the surface 0.10 eV below the one that it began from, and energies count from the lower. A state that doesn't share that form may be too high by about as much.", "A separate search over sites and conformers found no product of this equation alone that lies more than 0.05 eV below this path's."], "states": {"about": "All of these are r²SCAN+rVV10's, unless a key names another method. An atom's number is its place in the cell, and a bonded neighbour is any atom within about 1.3 times the sum of the covalent radii, which at a saddle can be a mere contact. Energies count from the surface before the step, with any arriving gas far away. An imaginary wavenumber is from DFT's curvature along a direction that the optimiser's model gave, so its size is roughly a lower limit. Stiff vibrations are the harmonic ones above 1300 cm⁻¹, of the atoms around the reacting bonds alone. A slab's gap and edges are those of the whole thin slab at its k-points, surface states and underside included, so they aren't the material's own. Where a molecule has no bound empty level, its LUMO is a state of its box. The dipole is the whole cell's, and is positive where its positive end is on top. Bader's charges are from VASP's smooth valence density, in basins that critic2 found, and in tests lay up to 0.23 e from those of our DFT code (about 6% of Si's, and 10% of H's). ", "in_order": [{"state": "the surface before the step", "is": "a minimum", "lengths_Å": {"In103–O115": 2.14}, "stiff_vibrations_per_cm": [3761], "bonded_neighbours_Å": {"In103": "O88 2.11, O115 2.14, O85 2.20, O118 2.26, O83 2.55, Cl123 2.74, Cl121 2.81", "O115": "In98 2.02, In103 2.14, In106 2.15"}, "bader_charges_e": {"In103": 1.91, "O115": -1.24}, "gap_eV": {"r²SCAN+rVV10": 1.33, "HSE06-D3(BJ)": 2.25}, "band_edges_from_the_vacuum_eV": {"r²SCAN+rVV10": {"highest_filled": -6.68, "lowest_empty": -5.35}, "HSE06-D3(BJ)": {"highest_filled": -7.35, "lowest_empty": -5.09}}, "dipole_e_Å": -0.31}, {"state": "the arriving gas", "is": "a molecule of HCl", "lengths_Å": {"Cl125–H126": 1.28}, "stiff_vibrations_per_cm": [2979], "bonded_neighbours_Å": {"Cl125": "H126 1.28", "H126": "Cl125 1.28"}, "bader_charges_e": {"Cl125": -0.3, "H126": 0.3}, "homo_lumo_gap_eV": {"r²SCAN+rVV10": 7.79, "HSE06-D3(BJ)": 8.3}}, {"state": "the path's start", "is": "a minimum", "energy_eV": -0.6, "lengths_Å": {"In103–Cl125": 3.39, "Cl125–H126": 1.36, "O115–H126": 2.85, "In103–O115": 2.1}, "stiff_vibrations_per_cm": [1943, 3712], "bonded_neighbours_Å": {"In103": "O115 2.10, O88 2.12, O85 2.16, O118 2.28, O83 2.37, Cl121 2.61", "O115": "In98 2.05, In103 2.10, In106 2.17", "Cl125": "H126 1.36", "H126": "Cl125 1.36"}, "bader_charges_e": {"In103": 1.92, "O115": -1.23, "Cl125": -0.48, "H126": 0.41, "sum over the atoms from the gas": -0.08}, "gap_eV": {"r²SCAN+rVV10": 1.43, "HSE06-D3(BJ)": 2.31}, "dipole_e_Å": -0.63, "other_bonds_since_the_reactants": "In103–Cl123 parted"}, {"state": "the saddle", "is": "a saddle", "energy_eV": -0.41, "lengths_Å": {"In103–Cl125": 3.53, "Cl125–H126": 1.32, "O115–H126": 1.88, "In103–O115": 2.12}, "angles_deg": {"H126–Cl125–In103": 48, "O115–In103–Cl125": 61}, "stiff_vibrations_per_cm": [2408, 3718], "bonded_neighbours_Å": {"In103": "O88 2.11, O115 2.12, O85 2.14, O118 2.27, O83 2.36, Cl121 2.60", "O115": "In98 2.07, In103 2.12, In106 2.25", "Cl125": "H126 1.32", "H126": "Cl125 1.32"}, "bader_charges_e": {"In103": 1.92, "O115": -1.23, "Cl125": -0.42, "H126": 0.39, "sum over the atoms from the gas": -0.03}, "gap_eV": {"r²SCAN+rVV10": 0.94, "HSE06-D3(BJ)": 1.77}, "dipole_e_Å": -0.72, "other_bonds_since_the_reactants": "In103–Cl123 parted"}, {"state": "the path's end", "is": "a minimum", "energy_eV": -1.22, "lengths_Å": {"In103–Cl125": 2.44, "Cl125–H126": 2.36, "O115–H126": 0.98, "In103–O115": 2.45}, "stiff_vibrations_per_cm": [3510, 3670], "bonded_neighbours_Å": {"In103": "O88 2.13, O85 2.19, O118 2.39, O115 2.45, O83 2.48, Cl125 2.44, Cl121 2.71", "O115": "H126 0.98, In98 2.11, In106 2.28, In103 2.45", "Cl125": "In103 2.44", "H126": "O115 0.98"}, "bader_charges_e": {"In103": 1.87, "O115": -1.32, "Cl125": -0.61, "H126": 0.67, "sum over the atoms from the gas": 0.07}, "gap_eV": {"r²SCAN+rVV10": 1.03, "HSE06-D3(BJ)": 1.85}, "dipole_e_Å": -0.84, "other_bonds_since_the_reactants": "In103–Cl123 parted"}]}, "structures": {"about": "Positions in Å of the reacting groups and the atoms that hold them, with the vacuum along +z. The minima and saddles are r²SCAN+rVV10's. The slab is periodic in its plane, so two bonded atoms may be printed a cell apart.", "the path's start": "O83 12.66 0.54 11.82; O85 10.84 -1.70 12.09; O88 9.00 0.68 12.36; In98 12.80 3.08 12.93; In103 10.83 0.11 13.26; In106 8.92 2.85 13.27; O115 10.99 2.21 13.32; O118 12.64 -1.01 14.08; Cl121 9.39 -1.42 14.82; Cl125 11.92 1.13 16.31; H126 10.66 1.60 16.08", "the saddle": "O83 12.62 0.55 11.82; O85 10.84 -1.71 12.09; O88 9.02 0.70 12.36; In98 12.79 3.07 12.91; In103 10.82 0.08 13.27; In106 8.90 2.85 13.31; O115 11.03 2.17 13.54; O118 12.64 -1.00 14.10; Cl121 9.39 -1.42 14.83; Cl125 12.05 1.29 16.35; H126 11.42 1.89 15.36", "the path's end": "O83 12.51 0.60 11.92; O85 10.83 -1.67 12.15; O88 9.06 0.71 12.51; In98 12.85 3.10 12.86; In103 10.76 -0.01 13.58; In106 8.75 2.90 13.28; O115 10.96 2.43 13.53; O118 12.77 -1.21 14.06; Cl121 9.08 -1.71 14.86; Cl125 11.43 0.62 15.85; H126 10.98 2.51 14.51"}, "notes_on_the_results": {"doubts": ["By the path's end, In103–Cl123 parted too. The search didn't ask for that, and the energies include it."]}, "run_times": ["search for the lowest product with the learned potential PET-MAD and D3(BJ), 4 runs (122 to 126 atoms): 365 to 710 s each on 16 vCPUs (AMD EPYC).", "r²SCAN+rVV10 relaxation in VASP, with the learned potential PET-MAD choosing the steps (120 atoms): 1,173 s on 16 vCPUs (AMD EPYC).", "r²SCAN+rVV10 single point in VASP, after a rough start in RPBE, 17 runs (120 to 126 atoms): 423 to 1,147 s each on 32 vCPUs (AMD EPYC, Intel Xeon).", "r²SCAN+rVV10 relaxation of a molecule in VASP, with the learned potential PET-MAD choosing the steps (2 atoms): 57 s on 8 vCPUs (AMD EPYC).", "r²SCAN+rVV10 single point of a molecule in VASP, after a rough start in RPBE (2 atoms): 91 s on 8 vCPUs (AMD EPYC).", "r²SCAN+rVV10 relaxation in VASP, with the learned potential PET-MAD choosing the steps, 13 runs (122 to 126 atoms): 709 to 2,553 s each on 32 vCPUs (AMD EPYC, Intel Xeon).", "relaxations with the learned potential PET-MAD and D3(BJ) (124 atoms): 162 s on 8 vCPUs (Intel Xeon).", "search for the step's paths with the learned potential PET-MAD and D3(BJ) (126 atoms): 7,553 s on 16 vCPUs (AMD EPYC).", "starts for a second search with the learned potential PET-MAD and D3(BJ) (126 atoms): 257 s on 8 vCPUs (Intel Xeon).", "searches for saddles and their ends with a learned potential, and not DFT (126 atoms): 74 s on one shared H100.", "single points on a second search's paths with the learned potential PET-MAD and D3(BJ) (126 atoms): 94 s on 4 vCPUs (AMD EPYC).", "r²SCAN+rVV10 search for saddles and their ends in VASP, with the learned potential PET-MAD choosing the steps (126 atoms): 15,635 s on 32 vCPUs (AMD EPYC).", "rev-vdW-DF2 single point of a molecule in VASP, after a rough start in RPBE (2 atoms): 48 s on 8 vCPUs (AMD EPYC).", "RPBE single point of a molecule in VASP, after a rough start in RPBE (2 atoms): 26 s on 8 vCPUs (AMD EPYC).", "HSE06-D3(BJ) single point of a molecule in VASP, after a rough start in RPBE (2 atoms): 37 s on 8 vCPUs (AMD EPYC).", "rev-vdW-DF2 single point in VASP, after a rough start in RPBE, 4 runs (124 to 126 atoms): 652 to 732 s each on 16 vCPUs (AMD EPYC, Intel Xeon).", "RPBE single point in VASP, after a rough start in RPBE, 4 runs (124 to 126 atoms): 441 to 583 s each on 16 vCPUs (AMD EPYC, Intel Xeon).", "HSE06-D3(BJ) single point in VASP, after a rough start in RPBE, 4 runs (124 to 126 atoms): 1,858 to 2,324 s each on 32 vCPUs (AMD EPYC).", "r²SCAN+rVV10 force constants by finite differences in VASP, 4 runs (124 to 126 atoms): 13,866 to 15,301 s each on 32 vCPUs (AMD EPYC, Intel Xeon).", "r²SCAN+rVV10 force constants by finite differences in VASP (2 atoms): 359 s on 8 vCPUs (AMD EPYC)."]}